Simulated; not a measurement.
{"formula": "SrMn2P2", "space_group": "I4/mmm", "property": "magnetocrystalline anisotropy and orbital moments", "method": {"name": "r²SCAN with spin–orbit coupling, in the projected form, by second variation", "program": "dft", "known_error": "On insulators with first-row d³ or high-spin d⁵ ions in our tests, it missed the measured anisotropy by up to 0.35 meV per magnetic atom. On eight of those in the DFT code, second variation missed by up to 0.13 meV, which was half of that crystal's measured value, and gave the wrong sign for one with a tiny anisotropy. r²SCAN has no unique form for spins that can tilt. On 60 random magnets with small cells, in the DFT code but with older PAW data and coarser k-meshes, the spin–orbit part in its multicollinear form, which we trust less, differed from the projected form's by a median of 21%, and had the other sign for 6. In the projected form, second variation came within 10% of self-consistent runs for 56 of the 58 of those that had both."}, "notes": ["These values belong to the calculated collinear order, which may well not be the real one, and another order would have others.", "In the calculated order, spins are opposed in all of the Mn–Mn pairs at 2.81 Å and in none at 3.97 Å. The real crystal's pattern can be another.", "The anisotropy is for 0 K, and includes the dipolar energy. We haven't tested the orbital moments against measurements.", "The remaining notes are on the crystal's structure and ground state.", "r²SCAN can choose the wrong magnetic order, or give one to a crystal that really has none."], "caution": "Some of these results are doubtful; see the notes after them.", "structure": {"cell": {"a": 3.967, "c": 12.556}, "sites": [["Sr", "2a", 0, 0, 0], ["Mn", "4d", 0, 0.5, 0.25], ["P", "4e", 0, 0, 0.3605]], "relaxed_in": "r²SCAN", "starting_structure": "a calculated one from the Open Quantum Materials Database"}, "values": {"anisotropy_constant_MJ_per_m3": 0.4, "anisotropy_energy_meV_per_magnetic_atom": 0.12, "easy_axis": "c", "direction_is_clear_of_the_known_error": false, "orbital_moments_μB": {"spins along c": {"Mn": 0.008}, "spins along a": {"Mn": 0.008}}}, "ground_state": {"method": "r²SCAN", "program": "dft", "energy_above_hull_meV_per_atom": 0, "magnetic_order": "antiferromagnetic"}, "notes_on_the_results": {"notes": ["Spin–orbit coupling is added to the collinear state by second variation. In r²SCAN the spin moments within atomic spheres are Mn ±3.64 μB. Without spin–orbit coupling, and on a rough k-mesh, the gap is about 0.5 eV.", "The easy axis comes out as c. Spins at right angles to it, along a, cost 0.122 meV per magnetic atom more, so K = 0.396 MJ/m³, to within about 0.014 from the k-points and their smearing. In our tests on insulators semilocal functionals have missed by as much as this K, so which direction is easiest is in some doubt.", "In meV per magnetic atom, the energy along a less that along c is made of +0.053 from spin–orbit coupling in second variation and +0.069 from the dipolar fields between the atoms (without a sample's shape). Half the change in each element's spin–orbit energy is Sr −0.004, Mn +0.053, P +0.004. That splits what two elements cause together equally between them, and would add up to the first part if second order were exact.", "Orbital moments are means over a site's atoms, projected on orthogonalised (Löwdin) atomic orbitals, in second variation, and positive where parallel to the atom's spin.", "The dipolar part is summed over the spin density of the run without spin–orbit coupling. It leaves out each atom's field on itself, taking an atom to be all the points that lie nearest to it. With touching spheres as the atoms, it would be +0.072 meV per magnetic atom, in place of +0.069.", "In its projected form, r²SCAN sees the spin density only along the direction that is being tested, so a tilt of the spins away from that direction has no exchange field.", "The finest k-mesh has 3,969 points, with a smearing of 0.05 eV. The directions are compared by their free energies at that smearing. The PAW data and the cutoff, of 528 eV, are the defaults of the DFT code.", "The remaining notes are on the crystal's structure and ground state.", "Without a U, the gap in r²SCAN of a compound with moments on an open d shell can be several times too narrow."]}, "run_times": {"this_property": ["r²SCAN single point (5 atoms, 147 k-points, spin-polarised): 12 s on 4 vCPUs (Intel Xeon).", "NumPy and SciPy, dipolar sum over the spin density: 3 s on 4 vCPUs (Intel Xeon).", "r²SCAN single point with force-theorem magnetic anisotropy, continued from the converged state, 2 runs (5 atoms, 147 k-points, spin-polarised): 72 s (1,176-point k-mesh for the non-self-consistent bands) and 2.2 min (3,969-point k-mesh for the non-self-consistent bands) on 4 vCPUs (Intel Xeon).", "Together these used 15 vCPU-minutes."]}}